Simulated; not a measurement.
{"formula": "Rb3InNp3S8", "space_group": "R-3m", "property": "plasma frequency and Fermi velocity", "method": {"name": "r²SCAN+rVV10", "program": "The DFT code and BoltzTraP2 26.3.1", "known_error": "In our tests on 28 metals, its plasma frequencies missed the measured ones by 13% in the median and were mostly too high, most of all in the magnets Fe and FeSn, at 1.7 and 2.6 times the measured."}, "notes": ["BoltzTraP2 interpolated the bands from 165 irreducible k-points. The sums over the Fermi surface are at 300 K, without spin–orbit coupling. The plasma frequency is Drude's, unscreened. All electrons are taken to have one mean free path λ, which isn't calculated. Correlations that make electrons heavier are left out.", "In reality an actinide's 5f bands are much changed by spin–orbit coupling and by correlation, which are left out, so these figures are only a rough guide wherever those bands reach the Fermi level.", "These are the figures of the magnetic order that is given, and can change much with that order.", "The remaining notes are on the crystal's structure and ground state.", "A partly filled 5f shell has several states in r²SCAN, and a calculation can end in one that is up to 0.1 eV per atom above the lowest, with another gap and another ranking of the magnetic orders.", "The ground state's moments on neptunium are the spins alone, without the orbital moments that spin–orbit coupling brings. The real moments on neptunium, and their order, may be quite different, or they may vanish.", "r²SCAN puts the filled 5f levels of neptunium too high and the empty ones too low, which can close a gap, and then makes its magnetic order unreliable.", "r²SCAN+rVV10 can give a metal moments that are too large, or that the real one lacks, and can choose the wrong order."], "caution": "Some of these results are doubtful; see the notes after them.", "structure": {"cell": {"a": 8.056, "c": 23.299}, "sites": [["Rb", "9d", 0.5, 0, 0.5], ["In", "3a", 0, 0, 0], ["Np", "9e", 0.5, 0, 0], ["S", "6c", 0, 0, 0.2682], ["S", "18h", 0.1623, 0.8377, 0.0633]], "relaxed_in": "r²SCAN+rVV10", "starting_structure": "a calculated one from the Alexandria database"}, "values": {"plasma_frequency_eV": 0.93, "rms_fermi_velocity_1e5_m_per_s": 2.19, "resistivity_times_mean_free_path_1e-16_ohm_m2": 125, "lowest_plasma_frequency_eV": 0.04, "highest_plasma_frequency_eV": 1.14, "resistivity_times_mean_free_path_along_best_axis_1e-16_ohm_m2": 83.5, "resistivity_times_mean_free_path_along_worst_axis_1e-16_ohm_m2": null, "spin_polarisation_of_current_percent": 100}, "ground_state": {"method": "r²SCAN+rVV10", "program": "dft", "energy_above_hull_meV_per_atom": 50, "magnetic_order": "ferromagnetic", "kind_of_order_is_decided_in_this_method": false}, "notes_on_the_results": {"notes": ["The plasma frequency is 1.14 eV in the ab plane and 0.04 along c, with a root mean square of 0.93.", "The resistivity times λ is 83.5 × 10⁻¹⁶ Ω m² in the ab plane and 47000 along c, with a harmonic mean of 125. A product of over 999 isn't given as a value, since it is only rough, and the k-mesh's noise can make it far too low.", "The mean plasma frequency is 0.93 eV for the majority spin and 0.00 eV for the minority spin, which add in squares. In these sums the two spins have 0.20 and 0.00 states per eV and atom. With one relaxation time, the current's spin polarisation is 100%, in favour of the majority spin.", "A plasma frequency under 0.2 eV may be mostly the k-mesh's noise.", "The remaining notes are on the crystal's structure and ground state.", "The magnetic order is undecided, since the lowest states are too close to rank with confidence."]}, "run_times": {"this_property": ["r²SCAN+rVV10 single point with band energies, 5 runs (15 atoms, 6×6×6 k-mesh, spin-polarised): from 2.0 min (bands at 28 k-points) to 4.3 min (bands at 320 k-points) on 16 vCPUs (Intel Xeon), summing to 16 min.", "BoltzTraP2, band interpolation and Boltzmann transport, 3 runs (15 atoms, 8 bands): from 2 s (28 irreducible k-points) to 2 s (165 irreducible k-points) on 4 vCPUs (Intel Xeon), summing to 6 s.", "Together these used 4.1 vCPU-hours."]}}